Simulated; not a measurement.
{"formula": "Cs4PoO4", "space_group": "P-1", "property": "relaxed structure and formation energy", "method": {"name": "r²SCAN+rVV10", "program": "our DFT code", "known_error": "On compounds with a large volume per atom in our tests, it missed measured formation enthalpies by 0.06 eV per atom and volumes by 1.7% on average."}, "notes": ["A learned potential took the relaxation's first steps, and DFT finished it. No distortion of lower symmetry was looked for, except any that an order of spins or orbitals brings, so the crystal may be unstable against one.", "The values with spin–orbit coupling rest on a further run, with no atom moved. All the others leave it out. In our tests on six compounds, our DFT code and VASP differed by 0.01 eV per atom on average in the coupling's effect on the formation energy.", "The hull is built from a list of measured and predicted phases of these elements, in the same method. Most of those were relaxed by a learned potential and then loosely by DFT, which in a few left the potential's cell as it was.", "Without spin–orbit coupling, which lowers free atoms of Tl, Pb, Bi and Po, the cohesive energy is too high.", "The density takes Po's mass number as 209.", "A label such as Cs1 counts that element's sites, in the structure's order.", "The formation energy is relative to bcc Cs, simple cubic Po and O₂ molecules.", "Nearly all the compounds of Po from which the hull is built are copies of like elements' compounds, so a missing competing phase is likelier than usual.", "Polonium has no stable isotope, so this crystal is radioactive."], "caution": "Some of these results are doubtful; see the notes after them.", "values": {"formation_energy_eV_per_atom": -1.444, "energy_above_hull_meV_per_atom": 0, "cohesive_energy_eV_per_atom": 3.33, "band_gap_eV": 2.52, "gap_is_direct": false, "least_direct_gap_eV": 2.55, "density_g_per_cm3": 5.73, "volume_Å3_per_atom": 25.9, "magnetic_order": "none", "formation_energy_with_spin_orbit_eV_per_atom": -1.383, "band_gap_with_spin_orbit_eV": 2.44, "least_direct_gap_with_spin_orbit_eV": 2.47, "dimensions_of_bonding": 3, "is_polar": false, "nearest_neighbours_Å": {"Po–O": 2.02, "Cs–O": 2.92}, "neighbours": {"Cs1": "5 O at 2.92 to 3.08 Å", "Cs2": "5 O at 2.99 to 3.25 Å", "Cs3": "4 O at 2.96 to 3.00 Å [CsO₄, with angles of 85 to 130°]", "Cs4": "7 O (5 at 2.96 to 3.17 and 2 at 3.69 to 3.92 Å), 5 Cs at 3.78 to 3.97 Å and 1 Po at 3.80 Å", "Po": "4 O at 2.02 to 2.17 Å [PoO₄, with angles of 89 to 130°]", "O1, O2 and O3": "1 Po at 2.02 to 2.17 Å and 5 Cs at 2.92 to 3.17 Å", "O4": "1 Po at 2.09 Å and 6 Cs (4 at 2.95 to 3.25 and 2 at 3.69 to 3.92 Å)"}, "shortest_distances_of_other_pairs_Å": {"Cs–Cs": 3.67}, "lowest_mixture_of_other_formulas": [{"formula": "Cs6PoO6", "space_group": "R-3", "share_of_atoms": 0.667, "formation_energy_eV_per_atom": -1.403, "structure_is_by_analogy": true}, {"formula": "Cs2PoO3", "space_group": "P321", "share_of_atoms": 0.256, "formation_energy_eV_per_atom": -1.47, "structure_is_by_analogy": true}, {"formula": "Cs6Po2O", "space_group": "P-3m1", "share_of_atoms": 0.077, "formation_energy_eV_per_atom": -1.206, "structure_is_by_analogy": true}], "energy_above_that_mixture_meV_per_atom": -39}, "structure": {"cell": {"a": 7.279, "b": 7.276, "c": 10.476, "alpha": 74.53, "beta": 71.29, "gamma": 63.75}, "sites": [["Cs", "2i", 0.0226, 0.2139, 0.0467], ["Cs", "2i", 0.0773, 0.2546, 0.666], ["Cs", "2i", 0.2526, 0.7242, 0.5532], ["Cs", "2i", 0.4769, 0.6703, 0.1283], ["Po", "2i", 0.3634, 0.184, 0.2789], ["O", "2i", 0.1705, 0.0166, 0.2968], ["O", "2i", 0.2027, 0.4187, 0.1518], ["O", "2i", 0.3194, 0.4049, 0.398], ["O", "2i", 0.352, 0.89, 0.8688]], "relaxed_in": "r²SCAN+rVV10", "before_relaxation": {"source": "a guess, made by putting other elements into another crystal's structure, with its cell estimated from like compounds, by learned potentials and a fit to DFT's volumes", "space_group": "P-1", "cell": {"a": 7.237, "b": 7.336, "c": 10.715, "alpha": 76.26, "beta": 71.21, "gamma": 65.26}, "sites": [["Cs", "2i", 0.0089, 0.2196, 0.0516], ["Cs", "2i", 0.0768, 0.2617, 0.6689], ["Cs", "2i", 0.259, 0.7341, 0.5452], ["Cs", "2i", 0.472, 0.6839, 0.1207], ["Po", "2i", 0.3526, 0.1855, 0.2827], ["O", "2i", 0.1669, 0.013, 0.2812], ["O", "2i", 0.202, 0.4109, 0.1564], ["O", "2i", 0.336, 0.4192, 0.3829], ["O", "2i", 0.3599, 0.9072, 0.8567]]}}, "notes_on_the_results": {"notes": ["Another structure of this formula, one built by analogy with a form of Cs₄PbO₄, in space group P2_1/c, lies 14 meV per atom above the crystal.", "The relaxed crystal is itself among the listed phases, one built by analogy with a form of K₄PbO₄.", "No moments survive from a start with parallel spins.", "The band gap is indirect, from the zone-boundary point k = (0, 0.5, 0) to the zone-boundary point k = (0.5, 0.5, 0). The least direct gap lies at the zone-boundary point k = (0.5, 0.5, 0). Here k is in the reciprocal axes of the conventional cell.", "Spin–orbit coupling narrows the gap in r²SCAN+rVV10 little, if at all. In our tests on such compounds of Pb, Bi or Po, that gap was typically 20 to 30% narrower than HSE06's, which may itself be too wide."]}, "run_times": {"relaxation_and_ground_state": ["The learned potential PET-MAD, first guess at the structure, which DFT may not use (18 atoms): 11 s on 4 vCPUs (AMD EPYC).", "Our DFT code, r²SCAN+rVV10 single point, 2 runs (18 atoms): 30 s (90 k-points) and 46 s (24 k-points, spin-polarised) on 16 vCPUs (Intel Xeon).", "Our DFT code, r²SCAN+rVV10 single point (18 atoms, 18 k-points): 45 s on 4 vCPUs (Intel Xeon).", "Our DFT code, r²SCAN+rVV10 relaxation (18 atoms, 24 k-points, 16 steps): 1.8 min on 16 vCPUs (AMD EPYC).", "Our DFT code, r²SCAN+rVV10 single point with band energies, 3 runs (18 atoms, 24 k-points): from 29 s (bands at 45 k-points) to 41 s (bands at 15 k-points) on 16 vCPUs, summing to 1.8 min.", "Our DFT code, r²SCAN+rVV10+SOC single point with band energies (18 atoms, 18 k-points, bands at 13 k-points): 2.5 min on 16 vCPUs (Intel Xeon).", "Together these used 2.0 vCPU-hours."]}}